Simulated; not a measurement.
{"formula": "Cs2TeI6", "space_group": "Fm-3m", "property": "point defect", "of": {"defect": "Sb on Te's site"}, "method": {"name": "HSE06 supercell at one k-point, with the atoms held where r²SCAN+rVV10 left them after a search in PBEsol, and corrected for its size", "program": "VASP 6.6.1, with our DFT code for the band gap and the permittivities, and pydefect 0.10.1 for the correction"}, "notes": ["Charges from +1 to −1 were calculated, in a supercell of 54 atoms whose images lie 14.3 Å apart. There, at one mean-value k-point, away from Γ, VASP relaxed nine defect structures with PBEsol, and then, with r²SCAN+rVV10, the best at each charge that the defect held. A relaxation stops, often at its first step in the second functional, once it is predicted to gain under 4 meV more in the first or 8 meV in the second, and that gain is counted. One that runs out of steps may have up to 50 meV left. The size correction (after Kumagai and Oba) uses a static permittivity of 9.0.", "Only the nearest neighbours are listed, so longer bonds may be left out.", "The remaining notes are on the crystal's structure and ground state.", "The gap of a halide in r²SCAN+rVV10 is typically 25 to 35% too narrow, by our tests.", "With spin–orbit coupling a gap in r²SCAN+rVV10 is usually too narrow, so it needn't be nearer the real one than the gap without."], "caution": "Some of these results are doubtful; see the notes after them.", "values": {"host_band_gap_eV": 1.77, "stable_charges": null, "transition_levels": [{"charges": "+1/-1", "above_valence_band_eV": null, "below_conduction_band_eV": null}]}, "structure": {"cell": {"a": 11.683}, "sites": [["Cs", "8c", 0.25, 0.25, 0.25], ["Te", "4a", 0, 0, 0], ["I", "24e", 0.252, 0, 0]], "relaxed_in": "r²SCAN+rVV10", "starting_structure": "a calculated one from the Materials Project"}, "ground_state": {"method": "r²SCAN+rVV10", "program": "our DFT code", "energy_above_hull_meV_per_atom": 0, "magnetic_order": "none"}, "notes_on_the_results": {"notes": ["VASP then ran HSE06 on two of the defect's structures and on the perfect cell, with the atoms held. Those are the states that were stable in r²SCAN or might become so, and the hybrid hasn't tested any other charge. The valence-band top is the perfect cell's highest level, moved by r²SCAN's step from its k-point to the true top, and the gap of 1.8 eV is HSE06's by our DFT code. These values leave out spin–orbit coupling, which narrows the ground state's gap by 0.23 eV.", "As the Fermi level rises through the gap, the defect's charge seems to go from +1 to −1. (+1/−1) isn't settled: at a charge of 0, the search for a trapped hole found only one that has at most a quarter of its orbital on any one atom, and whose depth this method can't give. Such a carrier can still be a small polaron that one atom shares with its neighbours. By r²SCAN or r²SCAN+rVV10, with the self-interaction taken out, most that we examined had over two thirds of their orbital on seven atoms. Whatever that state's energy, the charges +1 and −1 cross 0.63 eV above the valence-band top and 1.14 eV below the conduction-band bottom, so the acceptor level is at least that deep. The charge of +1 may not be stable at all, since the state at a charge of 0 may lie lower.", "Counting from the valence-band top, the study from r²SCAN+rVV10's energies, in the same gap, has (+1/−1) unsettled at 0.61 eV. Not all of that study's levels are settled.", "At a charge of −1, it has 6 I at 3.01 Å, where Te had 6 I at 2.94 Å. At a charge of +1, it has 6 I at 2.88 Å, where Te had 6 I at 2.94 Å."], "on_the_method": {"known_error": "Twenty donors' levels were 0.13 eV from measured ones on average, but the eight deeper than 0.1 eV were 0.3 off and the worst 1.2."}}, "run_times": {"this_property": ["Our DFT code, r²SCAN single point, 2 runs (9 atoms): 7 s (3×3×3 k-mesh) and 9 s (5×5×5 k-mesh) on 4 vCPUs (Intel Xeon).", "Our DFT code, r²SCAN single point with band energies, 3 runs (9 atoms, 3×3×3 k-mesh): from 9 s (bands at 15 k-points) to 11 s (bands at 22 k-points) on 4 vCPUs (Intel Xeon), summing to 30 s.", "Our DFT code, HSE06 single point (9 atoms, 4×4×4 k-mesh): 51 s on 16 vCPUs (Intel Xeon).", "Our DFT code, r²SCAN single point with band energies (9 atoms, 4×4×4 k-mesh, bands at 4 k-points): 11 s on 4 vCPUs (Intel Xeon).", "Our DFT code, r²SCAN DFPT Γ-point phonons, permittivity and Born charges with their ground state (9 atoms, 4×4×4 k-mesh, further k-points of its own for the field's response): 54 s on 16 vCPUs (Intel Xeon).", "pydefect, finite-size charge corrections, 16 runs: 2 to 3 s each on 4 vCPUs (AMD EPYC), summing to 37 s.", "Its runs, timed or not, include those on the perfect crystal, and the semilocal search for the defect's structures."]}}